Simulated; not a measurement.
{"formula": "LiAlGe", "space_group": "F-43m", "property": "point defect", "of": {"defect": "Mg on Li's site"}, "method": {"name": "HSE06 supercell at one k-point, with the atoms held where r²SCAN left them after a search in PBEsol, and corrected for its size", "program": "VASP 6.6.1, with our DFT code for the band gap and the permittivities, and pydefect 0.10.1 for the correction"}, "notes": ["Charges from +1 to −1 were calculated, in a supercell of 48 atoms whose images lie 10.3 Å apart. There, at one mean-value k-point, away from Γ, VASP relaxed ten defect structures with PBEsol, and then, with r²SCAN, the best at each charge that the defect held. A relaxation stops, often at its first step in the second functional, once it is predicted to gain under 4 meV more in the first or 8 meV in the second, and that gain is counted. One that runs out of steps may have up to 50 meV left. The size correction (after Kumagai and Oba) uses a static permittivity of 16.9.", "Only the nearest neighbours are listed, so longer bonds may be left out.", "A shallow level's depth isn't the hybrid's own, since the model takes its mass and permittivity from the study in r²SCAN."], "caution": "Some of these results are doubtful; see the notes after them.", "values": {"host_band_gap_eV": 0.42, "stable_charges": [1, 0], "transition_levels": [{"charges": "+1/0", "above_valence_band_eV": 0.4, "below_conduction_band_eV": 0.01, "kind": "shallow donor"}]}, "structure": {"cell": {"a": 5.968}, "sites": [["Li", "4a", 0, 0, 0], ["Al", "4b", 0.5, 0.5, 0.5], ["Ge", "4c", 0.25, 0.25, 0.25]], "relaxed_in": "r²SCAN", "starting_structure": "a measured one from the Crystallography Open Database"}, "ground_state": {"method": "r²SCAN", "program": "our DFT code", "energy_above_hull_meV_per_atom": 0, "magnetic_order": "none"}, "notes_on_the_results": {"notes": ["VASP then ran HSE06 on two of the defect's structures and on the perfect cell, with the atoms held. Those are the states that were stable in r²SCAN or might become so, and the hybrid hasn't tested any other charge. The valence-band top is the perfect cell's highest level, moved by r²SCAN's step from its k-point to the true top, and the gap of 0.4 eV is HSE06's by our DFT code.", "As the Fermi level rises through the gap, the defect's charge goes from +1 to 0. (+1/0) is shallow: no deeper state of its electron was found, and a hydrogen-like model with a calculated band mass of 0.26 free-electron masses binds it by roughly 0.013 eV. No negative state was found to be stable in the gap.", "Counting from the valence-band top, the study from r²SCAN's energies, in the same gap, has (+1/0) shallow, about 0.013 eV from the conduction-band bottom by a hydrogen-like model.", "At a charge of +1, it has 4 Ge at 2.62 Å and 6 Al at 3.02 Å, where Li had 4 Ge at 2.58 Å and 6 Al at 2.98 Å.", "In HSE06 some of the charge is in a band at a charge of 0, so that state is left out.", "At a charge of −1 the extra electrons spread widely from each of the search's usual starting structures that settled in PBEsol, whose conduction band lies too low. So four distorted starting structures were relaxed again at a k-point where that band lies 0.70 eV higher. None gave a settled structure with those electrons localised in the gap. A DX centre isn't ruled out.", "These further numbers aren't settled. A state at a charge of 0 isn't counted, since some of the charge is in a band. If it is counted, then by HSE06's own states, at +1 and 0, (+1/0) lies 0.16 eV inside the conduction band. The energy of so spread an electron depends on the cell. At its one k-point, the perfect crystal's lowest empty level lies 0.53 eV above the conduction-band bottom, and the electron gains up to 0.15 eV by exchange with itself.", "The remaining notes are on the crystal's structure and ground state.", "Learned potentials relaxed some other structures of this formula and put them higher, and DFT didn't calculate them, so one may still be lower.", "In r²SCAN, a gap as narrow as this crystal's is often half the real one, or less."], "on_the_method": {"known_error": "Twenty donors' levels were 0.13 eV from measured ones on average, but the eight deeper than 0.1 eV were 0.3 off and the worst 1.2."}}, "run_times": {"this_property": ["Our DFT code, r²SCAN single point (3 atoms, 6×6×6 k-mesh): 4 s on 4 vCPUs (AMD EPYC).", "Our DFT code, HSE06 single point with band energies (3 atoms, 7×7×7 k-mesh, bands at 2 k-points): 19 s on 16 vCPUs (AMD EPYC).", "Our DFT code, r²SCAN single point with band energies (3 atoms, 7×7×7 k-mesh, bands at 4 k-points): 5 s on 4 vCPUs (AMD EPYC).", "Our DFT code, r²SCAN DFPT Γ-point phonons, permittivity and Born charges with their ground state (3 atoms, 7×7×7 k-mesh, 10×10×10 k-mesh for the density and further k-points of its own for the field's response): 20 s on 4 vCPUs (AMD EPYC).", "pydefect, finite-size charge corrections, 10 runs: 2 to 3 s each on 4 vCPUs, summing to 21 s.", "Its runs, timed or not, include those on the perfect crystal, and the semilocal search for the defect's structures."]}}